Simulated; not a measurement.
{"formula": "Cs2CuP", "space_group": "Cmcm", "property": "band gap", "method": {"name": "HSE06, without phonons or spin–orbit coupling, but for the values that name the coupling", "program": "dft", "known_error": "In our tests on 80 compounds of Cu or Ag, HSE06 missed the measured gap by 0.35 eV on average, and was usually too narrow."}, "notes": ["Coordinates of k are in the reciprocal axes of the conventional cell."], "structure": {"cell": {"a": 10.992, "b": 7.419, "c": 6.248}, "sites": [["Cs", "8g", 0.1676, 0.3463, 0.25], ["Cu", "4a", 0, 0, 0], ["P", "4c", 0, 0.7873, 0.25]], "relaxed_in": "r²SCAN+rVV10", "starting_structure": "a calculated one, made by putting other elements into a structure from the Materials Project or the Crystallography Open Database and relaxing it with the learned potential PET-OMat"}, "values": {"band_gap_eV": 1.58, "gap_type": "indirect", "valence_top_at": "Γ", "conduction_bottom_at": "zone-boundary point k = (0.5, 0.5, 0)", "least_direct_gap_eV": 1.8, "least_direct_gap_at": "zone-boundary point k = (0.5, 0.5, 0)", "band_gap_with_spin_orbit_eV": 1.58}, "ground_state": {"method": "r²SCAN+rVV10", "program": "dft", "energy_above_hull_meV_per_atom": 0, "band_gap_eV": 0.99, "magnetic_order": "none"}, "notes_on_the_results": {"notes": ["Spin–orbit coupling doesn't change the gap in r²SCAN on this structure, and so is taken not to change HSE06's."]}, "run_times": {"this_property": ["HSE06 single point with band energies (8 atoms, 64 k-points, bands at 3 k-points): 13 s on 16 vCPUs (AMD EPYC).", "r²SCAN single point, 2 runs (8 atoms): 4 s (36 k-points) and 8 s (150 k-points) on 4 vCPUs (Intel Xeon).", "r²SCAN single point with band energies, 2 runs (8 atoms, 36 k-points): 9 s (bands at 57 k-points) and 18 s (bands at 36 k-points) on 4 vCPUs (Intel Xeon).", "r²SCAN+SOC single point with band energies (8 atoms, 36 k-points, with a search for the band edges over many further k-points): 8 s on 16 vCPUs (AMD EPYC).", "Together these used 8.2 vCPU-minutes.", "Of these, the runs added for a study of the band edges with spin–orbit coupling (methods run: r²SCAN, r²SCAN+SOC) used 4.7 vCPU-minutes.", "A calculation may also rest on runs that weren't added for it."]}}